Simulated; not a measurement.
{"formula": "Tm2Cu(SO4)2(TeO3)2", "space_group": "P-1", "property": "effective masses", "method": {"name": "r²SCAN without spin–orbit coupling or phonons, as the bare bands' conductivity masses, averaged over each edge's carriers at 300 K", "program": "Our DFT code and BoltzTraP2 26.3.1", "known_error": "We have no test on magnets or on bands as narrow as its electrons' and holes', whose masses depend strongly on the functional, and whose real carriers often hop as small polarons."}, "notes": ["A carrier's mass is the harmonic mean over directions.", "The distance to the next band is the least at one k-point, among the states within 0.1 eV of the edge.", "Real 4f levels, which are left out, can lie within the gap, and then take the place of a band edge.", "The moments are held in their order, which a real crystal may have lost at 300 K. Another order, even of nearly the same energy, can halve or double a heavy mass.", "Values are capped at 50 mₑ. A heavier mass is only rough, and the interpolation's noise can make it far too light.", "The remaining notes are on the crystal's structure and ground state.", "Tm is calculated as trivalent, with its 4f electrons held in the core, so their moment and levels are left out. Its PAW file is pslibrary's, regenerated with an added f projector that was set by agreement with VASP.", "Tm's empty 4f level may really lie below the conduction band, and narrow the gap.", "The ground state's values with spin–orbit coupling are our DFT code's without it, plus the changes that VASP finds in r²SCAN, since our DFT code can't add it with our PAW files that hold 4f electrons in the core.", "r²SCAN can choose the wrong magnetic order, or give one to a crystal that really has none."], "caution": "Some of these results are doubtful; see the notes after them.", "values": {"electron_mass_mₑ": "over 50", "electron_masses_by_direction_mₑ": {"at 15° from the normal to the bc plane": 39, "at 13° from [01−1]": "over 50", "at 11° from [1−1−1]": "over 50"}, "electron_density_of_states_mass_mₑ": 19, "effective_density_of_conduction_states_at_300_K_per_cm3": 2e+21, "distance_to_the_next_conduction_band_of_its_spin_eV": 2.14, "hole_mass_mₑ": "over 50", "hole_masses_by_direction_mₑ": {"at 3° from [10−1]": 26, "at 16° from [110]": "over 50", "at 16° from [1−11]": "over 50"}, "hole_density_of_states_mass_mₑ": 17, "effective_density_of_valence_states_at_300_K_per_cm3": 1.8e+21, "distance_to_the_next_valence_band_of_its_spin_eV": 0.33}, "structure": {"cell": {"a": 5.127, "b": 7.77, "c": 8.042, "alpha": 62.46, "beta": 74, "gamma": 85.08}, "sites": [["Tm", "2i", 0.0657, 0.251, 0.5212], ["Cu", "1a", 0, 0, 0], ["Te", "2i", 0.4934, 0.7253, 0.1554], ["S", "2i", 0.2586, 0.7471, 0.7483], ["O", "2i", 0.1441, 0.7423, 0.9379], ["O", "2i", 0.1476, 0.585, 0.7354], ["O", "2i", 0.1763, 0.9237, 0.5915], ["O", "2i", 0.2491, 0.5575, 0.3911], ["O", "2i", 0.2513, 0.9273, 0.16], ["O", "2i", 0.2708, 0.1879, 0.7518], ["O", "2i", 0.4433, 0.2607, 0.2898]], "relaxed_in": "r²SCAN", "starting_structure": "a measured one from the Crystallography Open Database"}, "ground_state": {"method": "r²SCAN", "program": "our DFT code", "energy_above_hull_meV_per_atom": 0, "magnetic_order_without_4f_moments": "antiferromagnetic"}, "notes_on_the_results": {"notes": ["Electrons: 39.1 mₑ at 15° from the normal to the bc plane, 220 at 13° from [01−1] and 1000 at 11° from [1−1−1], with a harmonic mean of 97. Their density-of-states mass, with all bands and valleys, is 18.8 mₑ. At the edge's own wavevector, the next band of its spin lies 2.37 eV higher. Among the states within 0.1 eV of the edge, that vertical distance falls to about 2.14 eV.", "Holes: 26.5 mₑ at 3° from [10−1], 220 at 16° from [110] and 340 at 16° from [1−11], with a harmonic mean of 66. Their density-of-states mass, with all bands and valleys, is 17.1 mₑ. At the edge's own wavevector, the next band of its spin lies 0.40 eV lower. Among the states within 0.1 eV of the edge, that vertical distance falls to about 0.33 eV.", "HSE06 puts a band edge in another valley, so the masses may differ from these.", "The gap of these bands, 1.64 eV, is well under HSE06's, 4.33, but HSE06 can overstate the gaps of such compounds, so either may be the nearer.", "The magnetic cell is twice as large as the crystal's primitive cell. That folds the bands, so the next band can be the same one, brought from another wavevector.", "The remaining notes are on the crystal's structure and ground state.", "Without a U, the gap in r²SCAN of a compound with moments on an open d shell can be several times too narrow."]}, "run_times": {"this_property": ["Our DFT code, r²SCAN single point with band energies, 5 runs (42 atoms, 96 k-points, spin-polarised): from 74 s (bands at 1 k-point) to 4.0 min (bands at 320 k-points) on 16 vCPUs (AMD EPYC), summing to 12 min.", "BoltzTraP2, band interpolation and Boltzmann transport (42 atoms, 6 bands, 51 irreducible k-points): 3 s on 4 vCPUs (Intel Xeon).", "Together these used 3.2 vCPU-hours."]}}